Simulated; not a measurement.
{"formula": "Ag2HgGeS4", "space_group": "Pc", "property": "point defect", "of": {"defect": "Ge vacancy"}, "method": {"name": "HSE06 supercell at one k-point, with the atoms held where r²SCAN left them after a search in PBEsol, and corrected for its size", "program": "VASP 6.6.1, with our DFT code for the band gap and the permittivities, and pydefect 0.10.1 for the correction", "known_error": "This sort of defect wasn't checked systematically, but donors' levels deeper than 0.1 eV were 0.3 eV from measured ones on average, and anion vacancies' 0.5 eV."}, "notes": ["Charges from +2 to −4 were calculated, in a supercell of 48 atoms whose images lie 9.6 Å apart. There, at one mean-value k-point, away from Γ, VASP relaxed 59 defect structures with PBEsol, and then, with r²SCAN, the best at each charge that the defect held. A relaxation stops, often at its first step in the second functional, once it is predicted to gain under 4 meV more in the first or 8 meV in the second, and that gain is counted. One that runs out of steps may have up to 50 meV left. The size correction (after Kumagai and Oba) uses a static permittivity of 12.0 to 13.4 by axis.", "The remaining notes are on the crystal's structure and ground state.", "r²SCAN puts Cu's and Ag's filled d levels too high, so such a compound's gap is typically 0.6 to 1.1 eV too narrow, and can close."], "caution": "Some of these results are doubtful; see the notes after them.", "values": {"host_band_gap_eV": 1.54, "stable_charges": [2, 0, -2], "further_charges_may_be_stable": true, "transition_levels": [{"charges": "+2/0", "above_valence_band_eV": 1.04, "below_conduction_band_eV": 0.49}, {"charges": "0/-2", "above_valence_band_eV": 1.12, "below_conduction_band_eV": 0.41}]}, "structure": {"cell": {"a": 6.661, "b": 6.928, "c": 10.405, "beta": 129.46}, "sites": [["Ag", "2a", 0, 0.1512, 0], ["Ag", "2a", 0.2283, 0.317, 0.7537], ["Hg", "2a", 0.7211, 0.3116, 0.2383], ["Ge", "2a", 0.491, 0.1822, 0.4975], ["S", "2a", 0.1596, 0.1835, 0.5001], ["S", "2a", 0.3676, 0.3322, 0.267], ["S", "2a", 0.6081, 0.1179, 0.9922], ["S", "2a", 0.8278, 0.3295, 0.7285]], "relaxed_in": "r²SCAN", "starting_structure": "a calculated one from the Materials Project"}, "ground_state": {"method": "r²SCAN", "program": "our DFT code", "energy_above_hull_meV_per_atom": 0, "magnetic_order": "none"}, "notes_on_the_results": {"notes": ["VASP then ran HSE06 on six of the defect's structures and on the perfect cell, with the atoms held. Those are the states that were stable in r²SCAN or might become so, and the hybrid hasn't tested any other charge. The valence-band top is the perfect cell's highest level, moved by r²SCAN's step from its k-point to the true top, and the gap of 1.5 eV is HSE06's by our DFT code. These values leave out spin–orbit coupling, which narrows the ground state's gap by 0.02 eV.", "As the Fermi level rises through the gap, the defect's charge goes from +2 to 0, then −2. (+2/0) lies 1.04 eV above the valence-band top and 0.49 eV below the conduction-band bottom. It takes more than one electron at once, but there the charge +1 lies 0.07 eV higher, so near that a negative U isn't shown. (0/−2) lies 1.12 eV above the valence-band top and 0.41 eV below the conduction-band bottom. It takes more than one electron at once (negative U), and there the charge −1 lies 0.55 eV higher.", "Counting from the valence-band top, the study from r²SCAN's energies, in the same gap, has (+2/0) at 0.86 eV; (0/−2) at 1.04 eV.", "At a charge of −2, one Hg atom nearby moves 1.9 Å towards the site, and then has 5 S at 2.59 to 3.11 Å, while one other Hg atom moves 1.4 Å, and two S have formed a bond of 2.11 Å. At a charge of 0, one S atom nearby moves 2.3 Å, into the empty site, and then has 3 S at 2.04 to 2.17 Å. At a charge of +2, one S atom nearby moves 2.3 Å, into the empty site, and then has 3 S at 2.07 to 2.11 Å.", "At a charge of −2 at least one starting structure didn't settle, or rearranged the whole cell, and is left out. At a charge of −2 or above, the vacancy's holes can bond the anions around it in many ways. So further starting structures brought those anions together, or moved one towards the empty site. The most promising new structures, if any, were also relaxed in r²SCAN, and count where it finds them clearly lower. A still lower one isn't ruled out.", "At a charge of 0 and +2 it has in effect become S on Ge's site beside a vacancy of S. No barrier to that change was calculated, so a plain vacancy may persist, with other levels. Only the nearest neighbours are listed, so longer bonds may be left out.", "The study in r²SCAN has these doubts, which the hybrid hasn't tested. With the Fermi level at the conduction-band bottom, Hg on Ge's site and a distant vacancy of Hg together cost 0.9 eV less, so there this vacancy may turn into such a pair."]}, "run_times": {"this_property": ["Our DFT code, HSE06 single point with band energies (16 atoms, 54 k-points, bands at 1 k-point): 2.2 min on 32 vCPUs (AMD EPYC).", "Our DFT code, r²SCAN single point with band energies (16 atoms, 54 k-points, bands at 4 k-points): 20 s on 4 vCPUs (AMD EPYC 9R45).", "Our DFT code, r²SCAN DFPT Γ-point phonons, permittivity and Born charges with their ground state (16 atoms, 72 k-points, 294-point k-mesh for the density and further k-points of its own for the field's response): 9.4 min on 16 vCPUs (Intel Xeon).", "pydefect, finite-size charge corrections, 63 runs: 2 to 3 s each on 4 vCPUs, summing to 2.6 min.", "Its runs, timed or not, include those on the perfect crystal, and the semilocal search for the defect's structures."]}}